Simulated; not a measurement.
{"formula": "C18H9Cl3FeI2", "space_group": "P-1", "property": "electric field gradients and quadrupole couplings", "method": {"name": "r²SCAN+rVV10", "program": "dft", "known_error": "In our tests on 74 crystals, 83 quadrupole couplings of various elements lay typically 10% from the measured ones, and within 25% four times in five, though small ones can be far off."}, "notes": ["The gradients are for atoms at rest. Vzz is the tensor's principal value of largest size. A coupling is the size of eQVzz/h, for the isotope's tabulated quadrupole moment Q (Stone, IAEA, INDC(NDS)-0833, 2021). A site's number counts its element's sites in the structure's order.", "Spin–orbit coupling is left out, which can move the gradients at and beside I. In our tests it moved some heavy elements' by next to nothing, and Bi's in Bi₂Se₃ by over half.", "Our tests had no ²H. Where water or a CH₃, NH₃ or NH₄ group turns, a measured coupling is an average, and can be far smaller.", "The remaining notes are on the crystal's structure and ground state.", "In a crystal of molecules, the gap in r²SCAN+rVV10 was typically 35 to 45% narrower than by G₀W₀ in our tests."], "caution": "Some of these results are doubtful; see the notes after them.", "structure": {"cell": {"a": 7.33, "b": 10.158, "c": 13.622, "alpha": 69.16, "beta": 74.84, "gamma": 72.03}, "sites": [["Fe", "2i", 0.0549, 0.2254, 0.2573], ["C", "2i", 0.0293, 0.5876, 0.8584], ["C", "2i", 0.0815, 0.5648, 0.7565], ["C", "2i", 0.1193, 0.6957, 0.8553], ["C", "2i", 0.1474, 0.0101, 0.3304], ["C", "2i", 0.168, 0.0932, 0.3902], ["C", "2i", 0.2085, 0.658, 0.6897], ["C", "2i", 0.2281, 0.7408, 0.7515], ["C", "2i", 0.2604, 0.0511, 0.2267], ["C", "2i", 0.2921, 0.1863, 0.3236], ["C", "2i", 0.291, 0.6714, 0.5824], ["C", "2i", 0.3228, 0.1982, 0.7732], ["C", "2i", 0.35, 0.16, 0.2224], ["C", "2i", 0.3671, 0.682, 0.4903], ["C", "2i", 0.3878, 0.6466, 0.3186], ["C", "2i", 0.3892, 0.2529, 0.8348], ["C", "2i", 0.4014, 0.2228, 0.6653], ["C", "2i", 0.4516, 0.7001, 0.3828], ["C", "2i", 0.4672, 0.6681, 0.211], ["H", "2i", 0.0666, 0.4648, 0.0743], ["H", "2i", 0.0346, 0.4919, 0.7324], ["H", "2i", 0.0595, 0.9319, 0.357], ["H", "2i", 0.0937, 0.0918, 0.4701], ["H", "2i", 0.1048, 0.7378, 0.9203], ["H", "2i", 0.2751, 0.0074, 0.1626], ["H", "2i", 0.3095, 0.8233, 0.7223], ["H", "2i", 0.3311, 0.2656, 0.3449], ["H", "2i", 0.4418, 0.215, 0.1539], ["I", "2i", 0.1139, 0.0766, 0.8435], ["I", "2i", 0.3806, 0.5792, 0.1192], ["Cl", "2i", 0.2064, 0.555, 0.3783], ["Cl", "2i", 0.2936, 0.2229, 0.968], ["Cl", "2i", 0.3289, 0.1551, 0.5868]], "relaxed_in": "r²SCAN+rVV10", "starting_structure": "a measured one from the Crystallography Open Database"}, "values": {"sites": {"Fe": {"Vzz_1e21_V_per_m2": 10.9, "asymmetry": 0.21}, "C1": {"Vzz_1e21_V_per_m2": 1.87, "asymmetry": 0.24}, "C2": {"Vzz_1e21_V_per_m2": 1.6, "asymmetry": 0.69}, "C3": {"Vzz_1e21_V_per_m2": 1.92, "asymmetry": 0.26}, "C4": {"Vzz_1e21_V_per_m2": 1.91, "asymmetry": 0.27}, "C5": {"Vzz_1e21_V_per_m2": 2.04, "asymmetry": 0.21}, "C6": {"Vzz_1e21_V_per_m2": 1.19, "asymmetry": 0.62}, "C7": {"Vzz_1e21_V_per_m2": 1.69, "asymmetry": 0.69}, "C8": {"Vzz_1e21_V_per_m2": 1.84, "asymmetry": 0.2}, "C9": {"Vzz_1e21_V_per_m2": 2.02, "asymmetry": 0.33}, "C10": {"Vzz_1e21_V_per_m2": -2.36, "asymmetry": 0.38}, "C11": {"Vzz_1e21_V_per_m2": -1.81, "asymmetry": 0.98}, "C12": {"Vzz_1e21_V_per_m2": 1.96, "asymmetry": 0.28}, "C13": {"Vzz_1e21_V_per_m2": -1.53, "asymmetry": 0.35}, "C14": {"Vzz_1e21_V_per_m2": 2.56, "asymmetry": 0.93}, "C15": {"Vzz_1e21_V_per_m2": 2.45, "asymmetry": 0.78}, "C16": {"Vzz_1e21_V_per_m2": 2.49, "asymmetry": 0.98}, "C17": {"Vzz_1e21_V_per_m2": 1.06, "asymmetry": 0.53}, "C18": {"Vzz_1e21_V_per_m2": -1.8, "asymmetry": 0.96}, "H1": {"Vzz_1e21_V_per_m2": 2.98, "asymmetry": 0.06, "isotope": "2H", "quadrupole_coupling_size_MHz": 0.206, "highest_NQR_line_MHz": 0.158}, "H2": {"Vzz_1e21_V_per_m2": 2.96, "asymmetry": 0.06, "isotope": "2H", "quadrupole_coupling_size_MHz": 0.205, "highest_NQR_line_MHz": 0.157}, "H3": {"Vzz_1e21_V_per_m2": 2.96, "asymmetry": 0.07, "isotope": "2H", "quadrupole_coupling_size_MHz": 0.204, "highest_NQR_line_MHz": 0.157}, "H4": {"Vzz_1e21_V_per_m2": 2.99, "asymmetry": 0.06, "isotope": "2H", "quadrupole_coupling_size_MHz": 0.207, "highest_NQR_line_MHz": 0.158}, "H5": {"Vzz_1e21_V_per_m2": 2.95, "asymmetry": 0.05, "isotope": "2H", "quadrupole_coupling_size_MHz": 0.204, "highest_NQR_line_MHz": 0.156}, "H6": {"Vzz_1e21_V_per_m2": 2.98, "asymmetry": 0.05, "isotope": "2H", "quadrupole_coupling_size_MHz": 0.206, "highest_NQR_line_MHz": 0.157}, "H7": {"Vzz_1e21_V_per_m2": 2.94, "asymmetry": 0.06, "isotope": "2H", "quadrupole_coupling_size_MHz": 0.203, "highest_NQR_line_MHz": 0.156}, "H8": {"Vzz_1e21_V_per_m2": 2.94, "asymmetry": 0.06, "isotope": "2H", "quadrupole_coupling_size_MHz": 0.203, "highest_NQR_line_MHz": 0.155}, "H9": {"Vzz_1e21_V_per_m2": 2.95, "asymmetry": 0.06, "isotope": "2H", "quadrupole_coupling_size_MHz": 0.204, "highest_NQR_line_MHz": 0.156}, "I1": {"Vzz_1e21_V_per_m2": 122, "asymmetry": 0.17, "isotope": "127I", "quadrupole_coupling_size_MHz": 2025, "highest_NQR_line_MHz": 604}, "I2": {"Vzz_1e21_V_per_m2": 122, "asymmetry": 0.14, "isotope": "127I", "quadrupole_coupling_size_MHz": 2031, "highest_NQR_line_MHz": 607}, "Cl1": {"Vzz_1e21_V_per_m2": 36.8, "asymmetry": 0.18, "Vzz_axis": "towards a neighbouring C", "isotope": "35Cl", "quadrupole_coupling_size_MHz": 72.7, "highest_NQR_line_MHz": 36.6}, "Cl2": {"Vzz_1e21_V_per_m2": 36.7, "asymmetry": 0.19, "Vzz_axis": "towards a neighbouring C", "isotope": "35Cl", "quadrupole_coupling_size_MHz": 72.6, "highest_NQR_line_MHz": 36.5}, "Cl3": {"Vzz_1e21_V_per_m2": 36.9, "asymmetry": 0.19, "Vzz_axis": "towards a neighbouring C", "isotope": "35Cl", "quadrupole_coupling_size_MHz": 72.9, "highest_NQR_line_MHz": 36.7}}}, "ground_state": {"method": "r²SCAN+rVV10", "program": "dft", "energy_above_hull_meV_per_atom": 361, "magnetic_order": "none"}, "notes_on_the_results": {"notes": ["By Löwdin's projections, Cl1's p orbital along the axis of Vzz holds 1.25 electrons, and the two across it 1.93 each on average; Cl2's p orbital along the axis of Vzz holds 1.24 electrons, and the two across it 1.93 each on average; Cl3's p orbital along the axis of Vzz holds 1.25 electrons, and the two across it 1.92 each on average. These counts move charge from anions to cations, so they compare only between sites with like neighbours, and to about 0.03 electron. In our tests such counts followed large changes of a gradient, but not always those of about 10%.", "Where the asymmetry is near 1, Vzz's sign and axis say little."]}, "run_times": {"this_property": ["r²SCAN+rVV10 single point with electric field gradients (66 atoms, 60 k-points): 82 s on 16 vCPUs (Intel Xeon).", "r²SCAN+rVV10 single point (66 atoms, 60 k-points): 2.2 min on 16 vCPUs (Intel Xeon).", "Together these used 57 vCPU-minutes."]}}